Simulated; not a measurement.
{"material": "amorphous SiO₂/largely crystalline HfO₂ with an oxide layer of 50% Mo and 50% P", "family": "dipole layers between amorphous silica and largely crystalline hafnia", "design": {"dopant": "Mo", "codopant": "P", "share": 50}, "added_cations_1e14_per_cm2": {"Mo": 3.63, "P": 3.63}, "method": "Learned potentials made this structure. NEP89 quenched the two films, and PET-MAD relaxed them, and then, with every mass set to 25 u, melted the middle of the stack at 5000 K, held it at 3200 K for 4.5 ps, cooled it to 1400 K in 9 ps and then to 100 K, and relaxed it. r²SCAN at 500 eV (PAW, Γ point, dipole correction) then relaxed it for up to 12 steps, towards 0.12 eV/Å. Atoms tagged 0 stayed where the potentials put them, and those tagged 2 moved as one body. The undoped stacks' and crystalline oxides' values were calculated beforehand in the DFT code, with the same PAW files. A threshold shift is the vacuum step of a blank, which is the same stack with a layer of HfO₂, less this stack's. In trials with P alone, no chain of bonds joined the silica to the hafnia in 3 of 16 cells. The shift of such a cell is that of two separate faces with the oxide between them, and not of a bonded gate stack.", "check_against_measurements": "This method missed its check: for six elements, differences between mean shifts were 0.32 V off, where 0.25 was allowed and predicting no change gives 0.44. That supports a large change's direction, and not its size. The other quantities are unchecked. No measured shift was compared for Mo. No measured shift was compared for P.", "limits": "There is no silicon channel, gate metal or fixed charge, and the layer was put at the interface by hand. The potentials have no explicit long-range electrostatics. PET-MAD's energies favour large dipoles more than r²SCAN's do, so it probably exaggerates differences between layers. The slab's free faces can set its gap. The melt's height is fixed by an assumed volume for each oxide, which the added thickness mostly repeats.", "note": "This is one small glass. Its step scatters from glass to glass by 0.6 to 1.2 V, depending on the layer, so only the mean of many is a prediction. A state's shares are as the DFT code divides it among the atoms, and another division would give other shares.", "zero_of_the_shifts": "The blank only adds HfO₂ to HfO₂, which should shift nothing, yet its vacuum step lies 0.26 ± 0.05 V from that of the stack with no layer, for an unknown cause. So the zero of these shifts is unsure by about that much, and those from the blank were mostly more negative than the measured ones.", "threshold_shift_of_all_cells_V": {"mean": -0.335, "standard_error": 0.084, "cells": 124, "mean_from_the_stack_with_no_layer": -0.061}, "r2SCAN": {"vacuum_step_hafnia_less_silica_eV": -1.702, "slab_gap_eV": 2.762, "highest_filled_state_shares": {"O": 0.95, "Si": 0.0, "Hf": 0.05, "Mo": 0.0, "P": 0.0}, "lowest_empty_state_shares": {"O": 0.39, "Si": 0.01, "Hf": 0.02, "Mo": 0.57, "P": 0.0}, "threshold_shift_V": 0.287, "largest_force_left_eV_per_angstrom": 0.601, "dopants": {"Mo": {"effective_coordination_number": 3.64, "oxygen_bond_angstrom": 1.771, "share_of_its_oxygens_on_Si": 0.12, "share_of_its_oxygens_on_Hf": 0.31}, "P": {"effective_coordination_number": 3.9, "oxygen_bond_angstrom": 1.537, "share_of_its_oxygens_on_Si": 0.0, "share_of_its_oxygens_on_Hf": 0.53}}, "Si_O_Si_bridges": 47, "oxygens_on_one_Si": 2, "O_O_bonds": 0}, "structure_from_the_learned_potentials": {"cell_angstrom": [10.5, 10.5, 30.0], "elements": "O O O O O Si Si O Si Si Si O Si Si O O O Si O Si Si O O Si Si Si O O O O O Si O O O O O O O O Si O O O Si O O O O O O O O Si O O O Si Si O Si Si Si O Si O Si O O O O O Hf O O O Hf O Hf O O O O O O O Hf O O O Hf Hf O O O O Hf O O O O O O Hf Hf O Hf O Hf O O Hf O O Hf Hf O O Hf O Hf O Hf O Hf O Hf O O Hf O Hf O O Hf O O O O O O O Hf Hf O O O O Mo P O Mo O O P O O O O O Mo O O Mo P P O O O O O O O O", "tags": "101011000000111100101101001100010011001110100001010111001011010010110110211222221212112212212221212111111112222111222112211211122212121221211211111111111111111111111111111111", "positions_angstrom": [[9.933, 7.474, 10.491], [6.463, 9.793, 5.028], [8.368, 6.016, 11.978], [7.145, 3.904, 5.409], [5.783, 5.365, 12.212], [9.312, 0.814, 8.784], [5.062, 9.721, 5.866], [4.737, 3.018, 5.952], [2.286, 0.317, 5.946], [1.471, 7.931, 7.214], [6.609, 5.971, 8.301], [3.157, 4.156, 7.682], [2.109, 5.744, 11.515], [9.692, 5.961, 11.059], [1.233, 8.144, 8.779], [3.099, 4.712, 12.254], [5.326, 6.929, 7.926], [5.747, 4.28, 6.144], [2.486, 7.204, 12.064], [3.699, 2.698, 7.142], [0.309, 8.736, 9.954], [4.904, 3.318, 10.934], [3.79, 0.089, 5.31], [4.646, 4.256, 12.259], [8.681, 3.822, 5.977], [6.807, 9.943, 8.295], [9.863, 9.988, 9.548], [4.104, 8.642, 10.648], [4.597, 8.189, 5.756], [6.177, 4.528, 7.694], [0.676, 4.201, 8.321], [4.004, 2.29, 9.99], [8.748, 3.639, 7.596], [8.982, 10.395, 5.089], [0.539, 5.472, 11.836], [6.774, 5.965, 9.879], [1.889, 9.407, 6.657], [8.011, 6.479, 7.58], [9.734, 2.21, 9.514], [7.678, 0.759, 8.732], [2.153, 4.264, 8.945], [4.516, 2.015, 8.36], [6.192, 2.538, 15.908], [9.978, 0.842, 7.305], [9.97, 1.032, 5.689], [5.452, 10.163, 7.405], [8.366, 7.775, 5.266], [2.514, 2.943, 9.829], [2.732, 6.909, 6.962], [1.392, 9.294, 11.018], [0.962, 0.732, 5.081], [4.418, 6.831, 14.558], [3.825, 1.063, 11.042], [2.782, 8.722, 11.615], [9.45, 2.54, 5.33], [2.49, 1.681, 6.819], [6.428, 7.779, 11.786], [7.912, 9.303, 5.607], [5.666, 8.961, 11.02], [6.466, 9.156, 9.634], [9.066, 6.73, 6.321], [6.86, 6.27, 11.463], [4.341, 6.862, 6.617], [4.889, 5.607, 5.712], [4.304, 0.406, 12.494], [9.337, 5.275, 5.639], [9.733, 3.708, 8.87], [5.713, 10.217, 12.048], [0.046, 7.358, 6.651], [2.334, 5.569, 9.897], [9.332, 4.838, 9.941], [7.828, 9.237, 7.241], [9.582, 9.368, 23.432], [9.861, 6.19, 21.321], [0.024, 4.135, 19.866], [0.195, 0.618, 23.153], [6.914, 7.618, 24.523], [5.763, 2.368, 24.962], [4.323, 2.366, 23.443], [2.954, 9.36, 24.905], [4.913, 0.662, 19.39], [0.51, 5.869, 24.968], [4.19, 5.088, 19.266], [5.763, 5.872, 24.962], [4.843, 3.781, 13.843], [0.888, 2.303, 21.583], [6.915, 4.119, 24.528], [2.953, 5.863, 24.916], [0.433, 7.244, 19.193], [0.196, 4.116, 23.156], [9.58, 2.368, 23.435], [1.13, 7.344, 21.177], [2.917, 0.617, 22.957], [5.443, 4.116, 23.146], [2.954, 2.359, 24.921], [2.097, 5.74, 21.213], [9.581, 5.868, 23.431], [6.318, 2.402, 21.466], [0.511, 2.366, 24.972], [5.575, 7.26, 19.248], [9.965, 9.438, 21.268], [0.936, 4.73, 15.711], [9.511, 9.076, 17.734], [3.752, 2.281, 18.682], [10.439, 2.59, 18.504], [6.491, 0.209, 17.068], [8.728, 9.555, 19.698], [5.444, 7.614, 23.137], [4.326, 5.864, 23.442], [2.92, 7.604, 22.957], [8.202, 2.372, 24.9], [6.719, 7.205, 20.957], [3.813, 2.954, 20.727], [3.147, 7.439, 19.454], [1.663, 7.614, 24.542], [1.661, 4.113, 24.548], [8.171, 4.118, 22.943], [0.492, 7.152, 15.827], [9.148, 5.549, 19.5], [8.17, 0.622, 22.943], [6.911, 0.619, 24.526], [10.223, 0.813, 19.438], [1.001, 0.442, 20.957], [8.202, 9.369, 24.893], [1.92, 3.833, 20.874], [1.966, 3.163, 18.903], [6.131, 0.509, 20.973], [2.918, 4.106, 22.964], [0.512, 9.366, 24.969], [4.328, 9.365, 23.434], [4.622, 9.511, 21.315], [1.663, 0.614, 24.544], [8.985, 1.476, 16.933], [0.199, 7.619, 23.148], [5.648, 4.083, 20.663], [5.763, 9.368, 24.956], [8.203, 5.872, 24.895], [7.594, 0.764, 19.461], [8.173, 7.616, 22.941], [7.345, 5.258, 20.333], [5.193, 5.904, 21.492], [5.441, 0.618, 23.141], [7.203, 2.04, 17.912], [3.578, 9.53, 19.618], [3.208, 9.735, 12.81], [8.587, 3.476, 18.434], [9.848, 5.833, 17.425], [7.17, 9.252, 20.982], [0.386, 8.001, 17.544], [4.251, 6.543, 18.882], [3.887, 3.385, 16.705], [5.019, 7.537, 15.955], [9.13, 5.534, 14.939], [8.288, 7.533, 19.582], [1.12, 3.187, 15.353], [2.414, 2.914, 14.68], [4.518, 9.191, 17.691], [2.453, 0.708, 19.477], [0.902, 2.425, 16.67], [10.41, 2.741, 14.468], [4.565, 2.641, 15.245], [4.465, 1.28, 13.845], [1.987, 9.169, 20.901], [9.556, 1.134, 15.21], [5.092, 10.255, 16.724], [10.192, 5.76, 15.899], [6.628, 7.099, 16.146], [0.077, 10.284, 15.202], [4.075, 6.575, 17.318], [8.237, 0.799, 14.227], [5.088, 9.43, 15.402], [1.759, 8.989, 17.617], [5.728, 3.081, 18.772], [4.129, 0.974, 16.673]]}, "structure_after_r2SCAN": {"cell_angstrom": [10.5, 10.5, 30.0], "elements": "O O O O O Si Si O Si Si Si O Si Si O O O Si O Si Si O O Si Si Si O O O O O Si O O O O O O O O Si O O O Si O O O O O O O O Si O O O Si Si O Si Si Si O Si O Si O O O O O Hf O O O Hf O Hf O O O O O O O Hf O O O Hf Hf O O O O Hf O O O O O O Hf Hf O Hf O Hf O O Hf O O Hf Hf O O Hf O Hf O Hf O Hf O Hf O O Hf O Hf O O Hf O O O O O O O Hf Hf O O O O Mo P O Mo O O P O O O O O Mo O O Mo P P O O O O O O O O", "tags": "101011000000111100101101001100010011001110100001010111001011010010110110211222221212112212212221212111111112222111222112211211122212121221211211111111111111111111111111111111", "positions_angstrom": [[9.942, 7.438, 10.489], [6.463, 9.793, 5.028], [8.382, 5.994, 11.992], [7.145, 3.904, 5.409], [5.821, 5.235, 12.179], [9.306, 0.8, 8.784], [5.062, 9.721, 5.866], [4.737, 3.018, 5.952], [2.286, 0.317, 5.946], [1.471, 7.931, 7.214], [6.609, 5.971, 8.301], [3.157, 4.156, 7.682], [2.096, 5.674, 11.495], [9.694, 5.927, 11.049], [1.228, 8.129, 8.776], [3.101, 4.64, 12.209], [5.326, 6.929, 7.926], [5.747, 4.28, 6.144], [2.419, 7.15, 12.006], [3.699, 2.698, 7.142], [0.289, 8.714, 9.941], [4.882, 3.202, 10.933], [3.79, 0.089, 5.31], [4.644, 4.174, 12.226], [8.681, 3.822, 5.977], [6.807, 9.943, 8.295], [9.838, 9.959, 9.534], [4.074, 8.511, 10.532], [4.597, 8.189, 5.756], [6.177, 4.528, 7.694], [0.676, 4.201, 8.321], [3.972, 2.241, 9.949], [8.748, 3.639, 7.596], [8.982, 10.395, 5.089], [0.528, 5.385, 11.815], [6.795, 5.914, 9.873], [1.889, 9.407, 6.657], [8.011, 6.479, 7.58], [9.741, 2.195, 9.51], [7.664, 0.751, 8.761], [2.15, 4.243, 8.935], [4.516, 2.015, 8.36], [6.318, 2.149, 15.61], [9.978, 0.842, 7.305], [9.97, 1.032, 5.689], [5.452, 10.163, 7.405], [8.366, 7.775, 5.266], [2.492, 2.915, 9.81], [2.732, 6.909, 6.962], [1.38, 9.278, 10.989], [0.962, 0.732, 5.081], [4.014, 6.512, 14.08], [3.762, 0.95, 10.896], [2.764, 8.635, 11.522], [9.45, 2.54, 5.33], [2.49, 1.681, 6.819], [6.356, 7.673, 11.755], [7.912, 9.303, 5.607], [5.65, 8.809, 10.88], [6.501, 8.999, 9.535], [9.066, 6.73, 6.321], [6.87, 6.187, 11.46], [4.341, 6.862, 6.617], [4.889, 5.607, 5.712], [4.336, 0.262, 12.268], [9.337, 5.275, 5.639], [9.735, 3.692, 8.865], [5.74, 10.133, 11.788], [0.046, 7.358, 6.651], [2.336, 5.542, 9.881], [9.315, 4.816, 9.931], [7.828, 9.237, 7.241], [9.761, 8.605, 22.865], [9.962, 5.446, 20.76], [0.182, 3.429, 19.315], [0.374, -0.145, 22.586], [7.093, 6.854, 23.956], [5.941, 1.604, 24.395], [4.502, 1.603, 22.876], [3.133, 8.596, 24.338], [5.098, -0.144, 18.89], [0.689, 5.105, 24.401], [4.418, 4.438, 18.716], [5.942, 5.108, 24.395], [4.874, 3.67, 13.789], [0.966, 1.518, 21.006], [7.094, 3.355, 23.961], [3.132, 5.099, 24.349], [0.441, 6.505, 18.55], [0.375, 3.353, 22.589], [9.759, 1.605, 22.868], [1.209, 6.611, 20.508], [3.096, -0.147, 22.39], [5.622, 3.353, 22.58], [3.133, 1.595, 24.354], [2.198, 5.02, 20.612], [9.76, 5.105, 22.864], [6.459, 1.651, 20.935], [0.69, 1.602, 24.405], [5.568, 6.763, 18.812], [10.178, 8.641, 20.664], [0.821, 4.17, 14.844], [9.59, 8.399, 17.11], [3.885, 1.477, 18.24], [10.572, 1.875, 17.971], [6.59, -0.395, 16.5], [8.904, 8.806, 19.096], [5.623, 6.851, 22.57], [4.504, 5.101, 22.875], [3.099, 6.841, 22.39], [8.38, 1.608, 24.333], [6.847, 6.501, 20.425], [3.935, 2.236, 20.216], [3.168, 6.698, 18.677], [1.842, 6.85, 23.975], [1.84, 3.35, 23.981], [8.349, 3.355, 22.376], [-0.214, 6.389, 15.004], [9.257, 4.799, 18.963], [8.349, -0.141, 22.376], [7.09, -0.145, 23.959], [10.414, 0.045, 18.851], [1.186, -0.342, 20.361], [8.381, 8.605, 24.326], [2.011, 3.088, 20.382], [2.064, 2.279, 18.457], [6.355, -0.239, 20.428], [3.097, 3.342, 22.397], [0.691, 8.602, 24.402], [4.506, 8.601, 22.867], [4.87, 8.702, 20.794], [1.842, -0.149, 23.977], [9.133, 0.832, 16.382], [0.377, 6.855, 22.581], [5.793, 3.354, 20.142], [5.942, 8.605, 24.389], [8.381, 5.108, 24.328], [7.778, 0.022, 18.903], [8.352, 6.852, 22.374], [7.447, 4.555, 19.793], [5.324, 5.177, 20.943], [5.62, -0.145, 22.574], [7.353, 1.39, 17.386], [3.827, 8.679, 19.122], [3.254, 9.632, 12.697], [8.709, 2.795, 17.974], [10.004, 5.02, 16.847], [7.413, 8.514, 20.452], [0.222, 7.087, 16.794], [4.398, 5.867, 18.273], [3.888, 2.83, 16.477], [5.004, 7.081, 15.317], [8.759, 4.228, 14.698], [8.362, 6.784, 18.97], [1.185, 2.624, 14.731], [2.566, 2.459, 14.227], [4.594, 8.546, 17.013], [2.654, -0.173, 18.9], [0.929, 2.019, 16.111], [10.624, 1.961, 13.8], [4.681, 2.329, 14.994], [4.674, 1.104, 13.583], [2.206, 8.376, 20.372], [9.678, 0.466, 14.642], [5.18, 9.709, 16.144], [9.928, 4.884, 15.262], [6.578, 6.564, 14.988], [0.183, 9.61, 14.656], [4.481, 5.87, 16.725], [8.35, 0.092, 13.69], [5.148, 8.991, 14.777], [1.726, 7.754, 16.49], [5.856, 2.308, 18.321], [4.239, 0.431, 16.237]]}, "run_times": ["melt and quench of 2 cells with the learned potential PET-MAD, 64 runs (174 atoms): 2,265 to 5,448 s each on 4 vCPUs (AMD EPYC, Intel Xeon).", "r²SCAN relaxation, 127 runs (174 atoms): 117 to 1,138 s each on 16 vCPUs (AMD EPYC, Intel Xeon).", "HSE06 single point, 4 runs (174 atoms): 547 to 857 s each on 16 vCPUs (AMD EPYC)."]}